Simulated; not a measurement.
{"formula": "U2N3", "space_group": "Ia-3", "property": "orbital make-up of the electronic states", "method": {"name": "r²SCAN, with Löwdin's projections of the states", "program": "our DFT code", "known_error": "In our tests on 61 crystals, our DFT code and VASP agreed within 0.05 eV on a centre and 1 point on a share nine times in ten, but another choice of orbitals often changes a share by 10 to 60% of itself, and typically moves a centre by 0.1 eV, or by 0.3 for an early metal's d and 0.7 for a metal's p."}, "notes": ["Our DFT code projects the states on free atoms' orbitals, made orthogonal by Löwdin's method, and our own script averages over energy, so counts and shares are approximate.", "A shell's centre is the mean energy of the middle 80% of its filled states, over all its element's atoms, and its marks are the means around their 10% and 90% points. Its count includes its share of the bonds, so a formally empty shell has one too.", "What a shell has below the lowest energy that is counted, as in the 2s bands of N, O and F, is left out, so its count can be short.", "Energies are from the Fermi level, and states are counted down to −12 eV. A shell may have gaps between its marks, so its centre is a mean and needn't be a level. Weight in a distant band can pull a mark far out, and the centre too.", "In reality the 5f states of U are much changed by spin–orbit coupling and by correlation, which are left out, so their figures are only a rough guide.", "Densities of states are of both spins, and are converged to about 5%, except beside narrow peaks and in dips. Those at the Fermi level are averaged over about 0.1 eV, so beside a steep edge they take in its tail.", "The rest of the states lies in shells that aren't named, such as most elements' outer s, or in no orbital, as between the atoms. Most metals' empty p shells aren't projected on, so their neighbours' counts and shares take in part of that weight.", "The d shell of U is wide enough to take in part of the neighbours' states, so its weight in the filled states and at the Fermi level can be too high.", "The remaining notes are on the crystal's structure and ground state.", "A partly filled 5f shell has several states in r²SCAN, and a calculation can end in one that is up to 0.1 eV per atom above the lowest, with another gap and another ranking of the magnetic orders. In our tests, r²SCAN's volumes for metals with moments on uranium ran from 4% too small to 7% too large. In our tests against measurement, r²SCAN bound U₂N₃ too strongly, by 0.12 to 0.15 eV per atom, though it had UN's formation energy right.", "DFT can miss strong correlation in the 5f bands of uranium, so the real states at the Fermi level may be quite different.", "r²SCAN can give a metal moments that are too large, or that the real one lacks, and can choose the wrong order."], "caution": "The crystal's structure or ground state is in some doubt; see the notes after the results.", "structure": {"cell": {"a": 10.723}, "sites": [["U", "8a", 0, 0, 0], ["U", "24d", 0.2722, 0, 0.25], ["N", "48e", 0.1026, 0.1337, 0.6302]], "relaxed_in": "r²SCAN", "starting_structure": "a measured one from the Crystallography Open Database"}, "values": {"filled_shells": {"U 6d": {"electrons_per_atom": 1.7, "centre_eV": -4.06, "lower_mark_eV": -5.3, "upper_mark_eV": -2.2}, "U 5f": {"electrons_per_atom": 2.7, "centre_eV": -1.57, "lower_mark_eV": -3.8, "upper_mark_eV": -0.1}, "N 2p": {"electrons_per_atom": 3.7, "centre_eV": -3.57, "lower_mark_eV": -5.0, "upper_mark_eV": -2.3}}, "states_at_the_fermi_level_per_eV_per_atom": 0.74, "mean_states_per_eV_per_atom_in_ranges_from_the_fermi_level": {"−1.5 to 0 eV": 0.4, "−0.3 to 0 eV": 0.94, "0 to 0.3 eV": 0.36, "0 to 1.5 eV": 1.43}, "shares_at_the_fermi_level_percent": {"U 5f": 94, "U 6d": 4, "N 2p": 2, "the rest": 1}, "states_at_the_fermi_level_per_eV_per_atom_of_its_element": {"U 6d": 0.07, "U 5f": 1.74, "N 2p": 0.022}}, "ground_state": {"method": "r²SCAN", "program": "our DFT code", "energy_above_hull_meV_per_atom": 0, "magnetic_order": "ferromagnetic"}, "notes_on_the_results": {"notes": ["Within 1.5 eV of the Fermi level the density of states, per eV and atom and averaged over about 0.1 eV, is highest (2.65) at +1.20 eV. Unaveraged, it is under 0.002, as in a gap or a very light band, from about −1.82 to −1.07 eV.", "The remaining notes are on the crystal's structure and ground state.", "The ground state's moments on uranium are the spins alone, without the orbital moments that spin–orbit coupling brings. The real moments on uranium, and their order, may be quite different, and in many such metals they vanish."]}, "run_times": {"this_property": ["Our DFT code, r²SCAN single point with density of states (40 atoms, 5×5×5 k-mesh, 9×9×9 k-mesh for the density of states, spin-polarised): 2.8 min on 16 vCPUs (AMD EPYC)."]}}